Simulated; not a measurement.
{"series": "A molecule breaks one of a surface atom's bonds (the etchant: Br₂; the proton's relay: none; the surface: Ge(111), with one H on each top Ge atom; the site: 1; the atom's end groups at first: Br; the kind of bond: one to the solid; the earlier steps' gas: HBr)", "what_changes": "the number of earlier steps on that atom", "about": "These values are gathered from the members' own records, and the series may have further members that aren't given here. A pair of members is compared in the methods that have both. The methods disagree on it if two put it in opposite orders, each by more than any stated margin, and it's otherwise too close to tell if one is within that margin. Signs are counted likewise. A percentage is null where the mean size is within the margin. Agreement between methods doesn't show that they're right.", "quantities": [{"quantity": "the reaction energy, in eV", "methods_and_checks": ["Plane-wave PAW DFT on slabs in the DFT code, with no zero-point terms. A learned potential proposed the structures, r²SCAN+rVV10 converged them, and any other method is a single point on those. Where 17 saddles from the same search were set against experiments, mostly for small molecules on silicon and metals, r²SCAN+rVV10's energy from the gas was off by 0.38 eV on average (70% of their mean size), and too low in 16. Against seven measured activation energies of eliminations from silanes, halodisilanes and germanes in the gas, r²SCAN+rVV10 with zero-point terms was off by 0.18 eV on average (8%), and missed our mark on the changes between like reactions (0.28 eV off, or about 100% of their mean size). On those molecules ωB97M-V (7%) and CCSD(T) (5%) met our marks. The highest step of one atom's removal didn't predict the measured activation energies of eight whole etches of Si and SiO₂, and missed our mark. Three of those, all by halogens or their atoms, had a stage for which no path to a stable product was found, and the other five were off by 0.8 eV on average (about 80%). RPBE has no dispersion term, so can put a state that dispersion binds, as it does a large adsorbed molecule, far too high. The methods' agreement is therefore also counted without it."], "members": [{"member": "0, (*Ge)₃GeBr, bond to *Ge (a back bond)", "note": "Other bonds changed too, so its value isn't this step's. In its product one of the etchant's halogens bridges two atoms."}, {"member": "1, (*Ge)₂GeBr₂, bond to *Ge (a back bond)", "note": "Its own record lists a doubt. A search for the etchant's first reaction there has a record of its own. It's to the lowest product found.", "r²SCAN+rVV10": -1.05, "HSE06-D3(BJ)": -0.99, "rev-vdW-DF2": -0.98, "RPBE": -0.31}, {"member": "2, (*Ge)GeBr₃, bond to *Ge (a back bond)", "note": "Its own record lists a doubt. A search for the etchant's first reaction there has a record of its own. Earlier steps left its group in a pit, and the value includes the relief of any strain there.", "r²SCAN+rVV10": -1.84, "HSE06-D3(BJ)": -1.58, "rev-vdW-DF2": -1.59, "RPBE": -2.17}], "agreement": {"margin": 0.03, "all methods but RPBE": {"on_each_member's_sign": {"agree": 2, "disagree": 0}, "on_each_pair's_order": {"agree": 1, "disagree": 0}}, "all methods": {"on_each_member's_sign": {"agree": 2, "disagree": 0}, "on_each_pair's_order": {"agree": 1, "disagree": 0}}, "HSE06-D3(BJ) against r²SCAN+rVV10": {"on_each_member's_sign": {"agree": 2, "disagree": 0}, "on_each_pair's_order": {"agree": 1, "disagree": 0}, "mean_difference": 0.16, "mean_absolute_difference_as_percent_of_the_mean_size": 11.1, "mean_absolute_difference_in_changes_between_members_as_percent_of_their_mean_size": 25.3}, "rev-vdW-DF2 against r²SCAN+rVV10": {"on_each_member's_sign": {"agree": 2, "disagree": 0}, "on_each_pair's_order": {"agree": 1, "disagree": 0}, "mean_difference": 0.16, "mean_absolute_difference_as_percent_of_the_mean_size": 11.1, "mean_absolute_difference_in_changes_between_members_as_percent_of_their_mean_size": 22.8}, "RPBE against r²SCAN+rVV10": {"on_each_member's_sign": {"agree": 2, "disagree": 0}, "on_each_pair's_order": {"agree": 1, "disagree": 0}, "mean_difference": 0.205, "mean_absolute_difference_as_percent_of_the_mean_size": 37.0, "mean_absolute_difference_in_changes_between_members_as_percent_of_their_mean_size": 135.4}}}]}